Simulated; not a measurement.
{"formula": "Cs5As2Cl2", "space_group": "Cmce", "property": "effective masses", "method": {"name": "r²SCAN+rVV10 without spin–orbit coupling or phonons, as the bare bands' conductivity masses, averaged over each edge's carriers at 300 K", "program": "The DFT code and BoltzTraP2 26.3.1", "known_error": "We have no test on magnets or on bands as narrow as its holes', whose masses depend strongly on the functional, and whose real carriers often hop as small polarons."}, "notes": ["A carrier's mass is the harmonic mean over directions.", "The distance to the next band is the least at one k-point, among the states within 0.1 eV of the edge.", "The masses are averaged over magnetic domains.", "The moments are held in their order, which a real crystal may have lost at 300 K. Another order, even of nearly the same energy, can halve or double a heavy mass.", "Values are capped at 50 mₑ. A heavier mass is only rough, and the interpolation's noise can make it far too light.", "The remaining notes are on the crystal's structure and ground state.", "r²SCAN+rVV10 can choose the wrong magnetic order, or give one to a crystal that really has none."], "caution": "Some of these results are doubtful; see the notes after them.", "values": {"electron_mass_mₑ": 2.1, "electron_masses_by_direction_mₑ": {"along b": 1.4, "along c": 1.4, "along a": "over 50"}, "electron_density_of_states_mass_mₑ": 3.9, "effective_density_of_conduction_states_at_300_K_per_cm3": 1.9e+20, "distance_to_the_next_conduction_band_of_its_spin_eV": 0.0, "hole_mass_mₑ": 32, "hole_masses_by_direction_mₑ": {"along c": 21, "along b": 22, "along a": "over 50"}, "hole_density_of_states_mass_mₑ": 13, "effective_density_of_valence_states_at_300_K_per_cm3": 1.2e+21, "distance_to_the_next_valence_band_of_its_spin_eV": 0.0}, "structure": {"cell": {"a": 18.199, "b": 8.901, "c": 8.928}, "sites": [["Cs", "4a", 0, 0, 0], ["Cs", "16g", 0.1446, 0.1755, 0.3266], ["As", "8f", 0, 0.095, 0.595], ["Cl", "8d", 0.2027, 0, 0]], "relaxed_in": "r²SCAN+rVV10", "starting_structure": "a calculated one from the Alexandria database"}, "ground_state": {"method": "r²SCAN+rVV10", "program": "dft", "energy_above_hull_meV_per_atom": 16, "magnetic_order": "antiferromagnetic"}, "notes_on_the_results": {"notes": ["Electrons: 1.42 mₑ along b, 1.44 along c and 280 along a, with a harmonic mean of 2.13. Their density-of-states mass, with all bands and valleys, is 3.89 mₑ. At the edge's own wavevector, the next band of its spin lies 0.14 eV higher. Among the states within 0.1 eV of the edge, that vertical distance falls to zero.", "Holes: 21.2 mₑ along c, 22.1 along b and 1400 along a, with a harmonic mean of 32.2. Their density-of-states mass, with all bands and valleys, is 13.0 mₑ. Two bands of one spin meet at the edge, to within 5 meV.", "The gap of these bands, 0.34 eV, is well under HSE06's, 0.78, so their edges may be other states than the real ones, or have other shapes.", "The magnetic cell is twice as large as the crystal's primitive cell. That folds the bands, so the next band can be the same one, brought from another wavevector.", "The remaining notes are on the crystal's structure and ground state.", "In r²SCAN+rVV10, a gap as narrow as this crystal's is often half the real one, or less."]}, "run_times": {"this_property": ["r²SCAN+rVV10 single point with band energies, 5 runs (36 atoms, 72 k-points, spin-polarised): from 2.6 min (bands at 19 k-points) to 11 min (bands at 264 k-points) on 16 vCPUs, summing to 33 min.", "BoltzTraP2, band interpolation and Boltzmann transport (36 atoms, 16 bands, 412 irreducible k-points): 6 s on 4 vCPUs (Intel Xeon).", "Together these used 8.7 vCPU-hours."]}}